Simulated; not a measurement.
{"series": "Ions by the loss of OiPr from GaHₙ(OiPr), in the gas", "what_changes": "the number of H ligands, n", "about": "These values are gathered from the members' own records, and the series may have further members that aren't given here. A pair of members is compared in the methods that have both. The methods disagree on it if two put it in opposite orders, each by more than any stated margin, and it's otherwise too close to tell if one is within that margin. Signs are counted likewise. A percentage is null where the mean size is within the margin. Agreement between methods doesn't show that they're right.", "quantities": [{"quantity": "the threshold at 0 K of dissociative attachment, with the electron on what is lost, in eV", "methods_and_checks": ["A threshold is the least energy that an electron has to bring for the parts at rest, with no barrier or resonance calculated, and a negative one means that the step gives out energy. Single points in PySCF, in a triple-zeta basis with diffuse functions (quadruple zeta for CCSD(T)), on ωB97X-D3(BJ) structures, with a shared spin–orbit shift and, unless the value is vertical, zero-point energy. A member may never have been made. Each ion has the lowest form that any start reached. Other isomers weren't searched for, and may lie lower. Thresholds of attachment aren't checked against measurements."], "members": [{"member": "e⁻ + Ga(OiPr) → Ga + OiPr⁻", "ωB97M-V": 2.37, "PBE0-D3(BJ)": 2.36, "r²SCAN-D4": 2.35, "B2GP-PLYP-D3(BJ)": 2.48, "CCSD(T)": 2.41}, {"member": "e⁻ + GaH(OiPr) → GaH + OiPr⁻", "ωB97M-V": 0.56, "PBE0-D3(BJ)": 0.72, "r²SCAN-D4": 0.82, "B2GP-PLYP-D3(BJ)": 0.73, "CCSD(T)": 0.61}, {"member": "e⁻ + GaH2(OiPr) → GaH2 + OiPr⁻", "ωB97M-V": 2.31, "PBE0-D3(BJ)": 2.26, "r²SCAN-D4": 2.21, "B2GP-PLYP-D3(BJ)": 2.41, "CCSD(T)": 2.4}], "agreement": {"margin": 0.05, "all methods": {"on_each_member's_sign": {"agree": 3, "disagree": 0}, "on_each_pair's_order": {"agree": 2, "disagree": 0, "too_close_to_tell": 1}}, "PBE0-D3(BJ) against ωB97M-V": {"on_each_member's_sign": {"agree": 3, "disagree": 0}, "on_each_pair's_order": {"agree": 3, "disagree": 0}, "mean_difference": 0.0333, "mean_absolute_difference_as_percent_of_the_mean_size": 4.2, "mean_absolute_difference_in_changes_between_members_as_percent_of_their_mean_size": 11.6}, "r²SCAN-D4 against ωB97M-V": {"on_each_member's_sign": {"agree": 3, "disagree": 0}, "on_each_pair's_order": {"agree": 3, "disagree": 0}, "mean_difference": 0.0467, "mean_absolute_difference_as_percent_of_the_mean_size": 7.3, "mean_absolute_difference_in_changes_between_members_as_percent_of_their_mean_size": 19.9}, "B2GP-PLYP-D3(BJ) against ωB97M-V": {"on_each_member's_sign": {"agree": 3, "disagree": 0}, "on_each_pair's_order": {"agree": 3, "disagree": 0}, "mean_difference": 0.127, "mean_absolute_difference_as_percent_of_the_mean_size": 7.3, "mean_absolute_difference_in_changes_between_members_as_percent_of_their_mean_size": 3.9}, "CCSD(T) against ωB97M-V": {"on_each_member's_sign": {"agree": 3, "disagree": 0}, "on_each_pair's_order": {"agree": 2, "disagree": 0, "too_close_to_tell": 1}, "mean_difference": 0.06, "mean_absolute_difference_as_percent_of_the_mean_size": 3.4, "mean_absolute_difference_in_changes_between_members_as_percent_of_their_mean_size": 2.8}}}, {"quantity": "the threshold at 0 K of dissociative ionisation, in eV", "methods_and_checks": ["A threshold is the least energy that an electron has to bring for the parts at rest, with no barrier or resonance calculated, and a negative one means that the step gives out energy. Single points in PySCF, in a triple-zeta basis with diffuse functions (quadruple zeta for CCSD(T)), on ωB97X-D3(BJ) structures, with a shared spin–orbit shift and, unless the value is vertical, zero-point energy. A member may never have been made. Each ion has the lowest form that any start reached. Other isomers weren't searched for, and may lie lower. The check that follows covers only the members that are marked as within it. On 16 measured thresholds of dissociative ionisation (of halomethanes, three hydrides and three carbonyls), ωB97M-V is off by a mean of 0.25 eV (2.1%), which passes the limit of 3% that was set beforehand, as do its trends."], "members": [{"member": "e⁻ + Ga(OiPr) → Ga⁺ + OiPr + 2 e⁻", "ωB97M-V": 10.01, "PBE0-D3(BJ)": 10.02, "r²SCAN-D4": 10.19, "B2GP-PLYP-D3(BJ)": 10.2, "CCSD(T)": 10.21}, {"member": "e⁻ + GaH(OiPr) → GaH⁺ + OiPr + 2 e⁻", "ωB97M-V": 10.74, "PBE0-D3(BJ)": 10.7, "r²SCAN-D4": 10.83, "B2GP-PLYP-D3(BJ)": 10.86, "CCSD(T)": 10.93}, {"member": "e⁻ + GaH2(OiPr) → GaH2⁺ + OiPr + 2 e⁻", "ωB97M-V": 10.99, "PBE0-D3(BJ)": 10.93, "r²SCAN-D4": 11.05, "B2GP-PLYP-D3(BJ)": 11.13, "CCSD(T)": 11.23}], "agreement": {"margin": 0.05, "all methods": {"on_each_member's_sign": {"agree": 3, "disagree": 0}, "on_each_pair's_order": {"agree": 3, "disagree": 0}}, "PBE0-D3(BJ) against ωB97M-V": {"on_each_member's_sign": {"agree": 3, "disagree": 0}, "on_each_pair's_order": {"agree": 3, "disagree": 0}, "mean_difference": -0.03, "mean_absolute_difference_as_percent_of_the_mean_size": 0.3, "mean_absolute_difference_in_changes_between_members_as_percent_of_their_mean_size": 7.1}, "r²SCAN-D4 against ωB97M-V": {"on_each_member's_sign": {"agree": 3, "disagree": 0}, "on_each_pair's_order": {"agree": 3, "disagree": 0}, "mean_difference": 0.11, "mean_absolute_difference_as_percent_of_the_mean_size": 1.0, "mean_absolute_difference_in_changes_between_members_as_percent_of_their_mean_size": 12.2}, "B2GP-PLYP-D3(BJ) against ωB97M-V": {"on_each_member's_sign": {"agree": 3, "disagree": 0}, "on_each_pair's_order": {"agree": 3, "disagree": 0}, "mean_difference": 0.15, "mean_absolute_difference_as_percent_of_the_mean_size": 1.4, "mean_absolute_difference_in_changes_between_members_as_percent_of_their_mean_size": 7.1}, "CCSD(T) against ωB97M-V": {"on_each_member's_sign": {"agree": 3, "disagree": 0}, "on_each_pair's_order": {"agree": 3, "disagree": 0}, "mean_difference": 0.21, "mean_absolute_difference_as_percent_of_the_mean_size": 2.0, "mean_absolute_difference_in_changes_between_members_as_percent_of_their_mean_size": 5.1}}}, {"quantity": "the threshold at 0 K of dissociative attachment, with the electron on what remains, in eV", "methods_and_checks": ["A threshold is the least energy that an electron has to bring for the parts at rest, with no barrier or resonance calculated, and a negative one means that the step gives out energy. Single points in PySCF, in a triple-zeta basis with diffuse functions (quadruple zeta for CCSD(T)), on ωB97X-D3(BJ) structures, with a shared spin–orbit shift and, unless the value is vertical, zero-point energy. A member may never have been made. Each ion has the lowest form that any start reached. Other isomers weren't searched for, and may lie lower. Thresholds of attachment aren't checked against measurements."], "members": [{"member": "e⁻ + Ga(OiPr) → Ga⁻ + OiPr", "note": "One determinant may give only part of the spin–orbit lowering of the free Ga⁻, so thresholds that produce it may be too high.", "ωB97M-V": 3.92, "PBE0-D3(BJ)": 3.65, "r²SCAN-D4": 3.61, "B2GP-PLYP-D3(BJ)": 4.08, "CCSD(T)": 3.98}, {"member": "e⁻ + GaH(OiPr) → GaH⁻ + OiPr", "ωB97M-V": 2.24, "PBE0-D3(BJ)": 2.14, "r²SCAN-D4": 2.19, "B2GP-PLYP-D3(BJ)": 2.44, "CCSD(T)": 2.33}, {"member": "e⁻ + GaH2(OiPr) → GaH2⁻ + OiPr", "ωB97M-V": 2.85, "PBE0-D3(BJ)": 2.77, "r²SCAN-D4": 2.78, "B2GP-PLYP-D3(BJ)": 3.11, "CCSD(T)": 3.04}], "agreement": {"margin": 0.05, "all methods": {"on_each_member's_sign": {"agree": 3, "disagree": 0}, "on_each_pair's_order": {"agree": 3, "disagree": 0}}, "PBE0-D3(BJ) against ωB97M-V": {"on_each_member's_sign": {"agree": 3, "disagree": 0}, "on_each_pair's_order": {"agree": 3, "disagree": 0}, "mean_difference": -0.15, "mean_absolute_difference_as_percent_of_the_mean_size": 5.0, "mean_absolute_difference_in_changes_between_members_as_percent_of_their_mean_size": 11.3}, "r²SCAN-D4 against ωB97M-V": {"on_each_member's_sign": {"agree": 3, "disagree": 0}, "on_each_pair's_order": {"agree": 3, "disagree": 0}, "mean_difference": -0.143, "mean_absolute_difference_as_percent_of_the_mean_size": 4.8, "mean_absolute_difference_in_changes_between_members_as_percent_of_their_mean_size": 15.5}, "B2GP-PLYP-D3(BJ) against ωB97M-V": {"on_each_member's_sign": {"agree": 3, "disagree": 0}, "on_each_pair's_order": {"agree": 3, "disagree": 0}, "mean_difference": 0.207, "mean_absolute_difference_as_percent_of_the_mean_size": 6.9, "mean_absolute_difference_in_changes_between_members_as_percent_of_their_mean_size": 6.0}, "CCSD(T) against ωB97M-V": {"on_each_member's_sign": {"agree": 3, "disagree": 0}, "on_each_pair's_order": {"agree": 3, "disagree": 0}, "mean_difference": 0.113, "mean_absolute_difference_as_percent_of_the_mean_size": 3.8, "mean_absolute_difference_in_changes_between_members_as_percent_of_their_mean_size": 7.7}}}]}